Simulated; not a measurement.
{"formula": "CoAlW2O8", "space_group": "P-1", "property": "infrared spectrum", "method": {"name": "r²SCAN+U (U = 2.3 eV on Co and 3 eV on W), from the harmonic vibrations at Γ and the Born charges, with those charges from Berry phases, and with the electronic permittivity in HSE06", "program": "dft", "known_error": "In our tests of r²SCAN on 200 measured infrared and Raman lines of 41 crystals, half of the frequencies were within 1.6% and nine in ten within 7%, soft ones worst, but no intensity was compared with a measurement; none of those tests was on a magnet."}, "notes": ["In our tests HSE06's electronic permittivity was 5% below the measured one in MnO, and 7 to 25% below PBEsol+U's in four oxides.", "By symmetry, the optical modes are 36Ag, seen in Raman spectra alone; and 33Au, seen in infrared spectra alone.", "Only a few kinds of bond are examined in naming a mode's motion, so it may also stretch others.", "The lines are at their harmonic, transverse frequencies. Stability away from Γ wasn't calculated. Intensities are areas, averaged over directions and for a mole of the formula as it's written. A relative one has the largest as 100, and is null where symmetry forbids the line. Only the main shares of the kinetic energy are given.", "The values leave out spin–orbit coupling.", "The remaining notes are on the crystal's structure and ground state.", "The gap in r²SCAN+U may be too narrow, but a U on Mo or W can also open a gap in a crystal that is really a metal.", "The magnetic orders were compared without spin–orbit coupling, which is strong on W, and can change which is lowest.", "r²SCAN+U can choose the wrong magnetic order, or give one to a crystal that really has none."], "caution": "The crystal's structure or ground state is in some doubt; see the notes after the results.", "values": {"infrared_active_lines": 33, "strongest_line_cm-1": 694, "its_intensity_km_per_mol": 1753, "total_intensity_km_per_mol": 13399, "highest_polar_longitudinal_frequency_cm-1": 900, "lines": [{"frequency_cm-1": 93, "symmetry": "Ag", "relative_intensity": null, "raman_active": true, "kinetic_energy": "W 79%"}, {"frequency_cm-1": 96, "symmetry": "Au", "relative_intensity": 0, "raman_active": false, "kinetic_energy": "W 83%"}, {"frequency_cm-1": 107, "symmetry": "Au", "relative_intensity": 2, "raman_active": false, "kinetic_energy": "W 76%, O 20%"}, {"frequency_cm-1": 119, "symmetry": "Ag", "relative_intensity": null, "raman_active": true, "kinetic_energy": "W 85%"}, {"frequency_cm-1": 141, "symmetry": "Ag", "relative_intensity": null, "raman_active": true, "kinetic_energy": "W 81%"}, {"frequency_cm-1": 146, "symmetry": "Ag", "relative_intensity": null, "raman_active": true, "kinetic_energy": "W 45%, Co 32%"}, {"frequency_cm-1": 153, "symmetry": "Au", "relative_intensity": 3, "raman_active": false, "kinetic_energy": "W 79%, O 17%"}, {"frequency_cm-1": 171, "symmetry": "Ag", "relative_intensity": null, "raman_active": true, "kinetic_energy": "Co 53%, W 27%, O 15%"}, {"frequency_cm-1": 172, "symmetry": "Au", "relative_intensity": 2, "raman_active": false, "kinetic_energy": "Co 70%"}, {"frequency_cm-1": 177, "symmetry": "Ag", "relative_intensity": null, "raman_active": true, "kinetic_energy": "W 60%, Co 26%"}, {"frequency_cm-1": 188, "symmetry": "Ag", "relative_intensity": null, "raman_active": true, "kinetic_energy": "Co 39%, W 30%, O 26%"}, {"frequency_cm-1": 205, "symmetry": "Ag", "relative_intensity": null, "raman_active": true, "kinetic_energy": "O 47%, Co 37%"}, {"frequency_cm-1": 206, "symmetry": "Au", "relative_intensity": 3, "raman_active": false, "kinetic_energy": "Co 66%"}, {"frequency_cm-1": 213, "symmetry": "Au", "relative_intensity": 34, "raman_active": false, "kinetic_energy": "Co 46%, O 37%, W 15%"}, {"frequency_cm-1": 224, "symmetry": "Ag", "relative_intensity": null, "raman_active": true, "kinetic_energy": "W 78%, O 18%"}, {"frequency_cm-1": 239, "symmetry": "Ag", "relative_intensity": null, "raman_active": true, "kinetic_energy": "O 78%"}, {"frequency_cm-1": 242, "symmetry": "Au", "relative_intensity": 0, "raman_active": false, "kinetic_energy": "O 89%"}, {"frequency_cm-1": 262, "symmetry": "Au", "relative_intensity": 2, "raman_active": false, "kinetic_energy": "O 69%, Co 20%"}, {"frequency_cm-1": 263, "symmetry": "Ag", "relative_intensity": null, "raman_active": true, "kinetic_energy": "O 62%, Co 18%"}, {"frequency_cm-1": 264, "symmetry": "Au", "relative_intensity": 44, "raman_active": false, "kinetic_energy": "O 70%"}, {"frequency_cm-1": 274, "symmetry": "Ag", "relative_intensity": null, "raman_active": true, "kinetic_energy": "O 52%, Co 28%"}, {"frequency_cm-1": 282, "symmetry": "Au", "relative_intensity": 67, "raman_active": false, "kinetic_energy": "O 45%, Al 41%", "motion": "stretches Al–O"}, {"frequency_cm-1": 287, "symmetry": "Ag", "relative_intensity": null, "raman_active": true, "kinetic_energy": "O 85%"}, {"frequency_cm-1": 291, "symmetry": "Au", "relative_intensity": 39, "raman_active": false, "kinetic_energy": "O 85%"}, {"frequency_cm-1": 301, "symmetry": "Au", "relative_intensity": 8, "raman_active": false, "kinetic_energy": "O 67%"}, {"frequency_cm-1": 313, "symmetry": "Au", "relative_intensity": 9, "raman_active": false, "kinetic_energy": "O 73%, W 16%"}, {"frequency_cm-1": 314, "symmetry": "Ag", "relative_intensity": null, "raman_active": true, "kinetic_energy": "O 76%"}, {"frequency_cm-1": 333, "symmetry": "Ag", "relative_intensity": null, "raman_active": true, "kinetic_energy": "O 87%"}, {"frequency_cm-1": 335, "symmetry": "Au", "relative_intensity": 28, "raman_active": false, "kinetic_energy": "O 73%, Al 20%"}, {"frequency_cm-1": 342, "symmetry": "Ag", "relative_intensity": null, "raman_active": true, "kinetic_energy": "O 74%, Al 20%"}, {"frequency_cm-1": 353, "symmetry": "Ag", "relative_intensity": null, "raman_active": true, "kinetic_energy": "O 81%, Al 15%"}, {"frequency_cm-1": 361, "symmetry": "Au", "relative_intensity": 21, "raman_active": false, "kinetic_energy": "O 87%"}, {"frequency_cm-1": 365, "symmetry": "Au", "relative_intensity": 6, "raman_active": false, "kinetic_energy": "O 77%, Al 15%"}, {"frequency_cm-1": 375, "symmetry": "Ag", "relative_intensity": null, "raman_active": true, "kinetic_energy": "O 59%, Al 33%"}, {"frequency_cm-1": 376, "symmetry": "Au", "relative_intensity": 32, "raman_active": false, "kinetic_energy": "O 64%, Al 26%"}, {"frequency_cm-1": 393, "symmetry": "Ag", "relative_intensity": null, "raman_active": true, "kinetic_energy": "O 66%, Al 28%"}, {"frequency_cm-1": 405, "symmetry": "Au", "relative_intensity": 11, "raman_active": false, "kinetic_energy": "O 74%, Al 22%"}, {"frequency_cm-1": 407, "symmetry": "Ag", "relative_intensity": null, "raman_active": true, "kinetic_energy": "O 66%, Al 24%"}, {"frequency_cm-1": 433, "symmetry": "Ag", "relative_intensity": null, "raman_active": true, "kinetic_energy": "O 82%, Al 16%"}, {"frequency_cm-1": 438, "symmetry": "Au", "relative_intensity": 53, "raman_active": false, "kinetic_energy": "O 66%, Al 31%"}, {"frequency_cm-1": 449, "symmetry": "Au", "relative_intensity": 13, "raman_active": false, "kinetic_energy": "O 88%"}, {"frequency_cm-1": 456, "symmetry": "Ag", "relative_intensity": null, "raman_active": true, "kinetic_energy": "O 91%"}, {"frequency_cm-1": 465, "symmetry": "Au", "relative_intensity": 14, "raman_active": false, "kinetic_energy": "O 84%"}, {"frequency_cm-1": 472, "symmetry": "Ag", "relative_intensity": null, "raman_active": true, "kinetic_energy": "O 75%, Al 21%"}, {"frequency_cm-1": 478, "symmetry": "Au", "relative_intensity": 6, "raman_active": false, "kinetic_energy": "O 86%"}, {"frequency_cm-1": 497, "symmetry": "Au", "relative_intensity": 22, "raman_active": false, "kinetic_energy": "O 92%"}, {"frequency_cm-1": 498, "symmetry": "Ag", "relative_intensity": null, "raman_active": true, "kinetic_energy": "O 95%", "motion": "stretches W–O"}, {"frequency_cm-1": 509, "symmetry": "Ag", "relative_intensity": null, "raman_active": true, "kinetic_energy": "O 90%", "motion": "stretches W–O"}, {"frequency_cm-1": 514, "symmetry": "Au", "relative_intensity": 32, "raman_active": false, "kinetic_energy": "O 92%", "motion": "stretches W–O"}, {"frequency_cm-1": 526, "symmetry": "Ag", "relative_intensity": null, "raman_active": true, "kinetic_energy": "O 97%", "motion": "stretches W–O"}, {"frequency_cm-1": 544, "symmetry": "Ag", "relative_intensity": null, "raman_active": true, "kinetic_energy": "O 95%", "motion": "stretches W–O"}, {"frequency_cm-1": 546, "symmetry": "Au", "relative_intensity": 78, "raman_active": false, "kinetic_energy": "O 91%", "motion": "stretches W–O"}, {"frequency_cm-1": 567, "symmetry": "Au", "relative_intensity": 13, "raman_active": false, "kinetic_energy": "O 93%", "motion": "stretches W–O"}, {"frequency_cm-1": 567, "symmetry": "Ag", "relative_intensity": null, "raman_active": true, "kinetic_energy": "O 89%", "motion": "stretches W–O"}, {"frequency_cm-1": 607, "symmetry": "Ag", "relative_intensity": null, "raman_active": true, "kinetic_energy": "O 92%", "motion": "stretches W–O and Al–O"}, {"frequency_cm-1": 610, "symmetry": "Au", "relative_intensity": 30, "raman_active": false, "kinetic_energy": "O 88%", "motion": "stretches W–O"}, {"frequency_cm-1": 644, "symmetry": "Ag", "relative_intensity": null, "raman_active": true, "kinetic_energy": "O 93%", "motion": "stretches W–O"}, {"frequency_cm-1": 656, "symmetry": "Ag", "relative_intensity": null, "raman_active": true, "kinetic_energy": "O 95%", "motion": "stretches W–O"}, {"frequency_cm-1": 663, "symmetry": "Au", "relative_intensity": 42, "raman_active": false, "kinetic_energy": "O 92%", "motion": "stretches W–O"}, {"frequency_cm-1": 676, "symmetry": "Au", "relative_intensity": 27, "raman_active": false, "kinetic_energy": "O 95%", "motion": "stretches W–O"}, {"frequency_cm-1": 681, "symmetry": "Ag", "relative_intensity": null, "raman_active": true, "kinetic_energy": "O 92%", "motion": "stretches W–O and Al–O"}, {"frequency_cm-1": 694, "symmetry": "Au", "relative_intensity": 100, "raman_active": false, "kinetic_energy": "O 92%", "motion": "stretches W–O and Al–O"}, {"frequency_cm-1": 699, "symmetry": "Ag", "relative_intensity": null, "raman_active": true, "kinetic_energy": "O 97%", "motion": "stretches W–O"}, {"frequency_cm-1": 776, "symmetry": "Ag", "relative_intensity": null, "raman_active": true, "kinetic_energy": "O 92%", "motion": "stretches W–O"}, {"frequency_cm-1": 786, "symmetry": "Au", "relative_intensity": 10, "raman_active": false, "kinetic_energy": "O 98%", "motion": "stretches W–O"}, {"frequency_cm-1": 827, "symmetry": "Ag", "relative_intensity": null, "raman_active": true, "kinetic_energy": "O 94%", "motion": "stretches W–O and Al–O"}, {"frequency_cm-1": 861, "symmetry": "Au", "relative_intensity": 6, "raman_active": false, "kinetic_energy": "O 99%", "motion": "stretches W–O"}, {"frequency_cm-1": 886, "symmetry": "Au", "relative_intensity": 6, "raman_active": false, "kinetic_energy": "O 92%", "motion": "stretches W–O"}, {"frequency_cm-1": 888, "symmetry": "Ag", "relative_intensity": null, "raman_active": true, "kinetic_energy": "O 97%", "motion": "stretches W–O"}]}, "structure": {"cell": {"a": 4.993, "b": 5.557, "c": 9.071, "alpha": 90.46, "beta": 89.26, "gamma": 89.06}, "sites": [["Co", "2i", 0.2441, 0.1468, 0.2602], ["Al", "2i", 0.2549, 0.1577, 0.7409], ["W", "2i", 0.2446, 0.6777, 0.9969], ["W", "2i", 0.2444, 0.6625, 0.4962], ["O", "2i", 0.0641, 0.384, 0.1108], ["O", "2i", 0.0696, 0.8604, 0.1352], ["O", "2i", 0.0837, 0.3799, 0.6235], ["O", "2i", 0.1208, 0.8888, 0.6328], ["O", "2i", 0.3843, 0.8955, 0.8745], ["O", "2i", 0.4102, 0.3839, 0.3923], ["O", "2i", 0.4246, 0.3835, 0.8906], ["O", "2i", 0.425, 0.8665, 0.356]], "relaxed_in": "r²SCAN+U (U = 2.3 eV on Co and 3 eV on W)", "starting_structure": "a calculated one from the Materials Project"}, "ground_state": {"method": "r²SCAN+U", "program": "dft", "energy_above_hull_meV_per_atom": 52, "magnetic_order": "antiferromagnetic"}, "notes_on_the_results": {"notes": ["The Born charges, as means over directions and each element's atoms, are 2.59 for Co, 3.91 for Al, 6.10 for W and −2.34 for O. A line's dipole needn't follow from the mean Born charges, since their principal values run from 4.59 to 8.07 for W and from −4.37 to −0.96 for O.", "The remaining notes are on the crystal's structure and ground state.", "A U works against bonds between atoms of Mo or W, and favours moments in their place. In this crystal, atoms of Mo or W have moments, and their polyhedra share edges or faces. Not all such neighbours really bond. But if these do, their moments, their couplings and the gap may be false, and a form with shorter bonds may be more stable. An oxide may also seem much more stable than it is: of 36 with such moments, the U lowered the energy above the hull in 28, and by over 100 meV per atom in 11."]}, "run_times": {"this_property": ["r²SCAN+U finite-difference Γ-point phonons with their ground state (48 atoms, 48 k-points, spin-polarised): 1.8 h on 16 vCPUs (Intel Xeon).", "r²SCAN+U single point with Berry-phase polarisation, 73 runs (48 atoms, 112 k-points, spin-polarised): 68 s to 14 min each on 16 vCPUs (Intel Xeon), summing to 6.4 h.", "HSE06 single point (48 atoms, 18 k-points, spin-polarised): 1.8 h on 16 vCPUs (Intel Xeon).", "HSE06 DFPT permittivity and Born charges with their ground state (48 atoms, 18 k-points, further k-points of its own for the field's response, spin-polarised): 74 min on 32 vCPUs (Intel Xeon).", "Together these used 201 vCPU-hours."]}}